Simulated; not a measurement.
{"defect": "a dangling bond on Ge, backed by two Si and one Ge", "passivant": "N in place of the Ge", "place": "1.4 Å into the Si₀.₂₅Ge₀.₇₅ from interface 1, relaxed Si₀.₂₅Ge₀.₇₅(001) under SiO₂", "stack": "SiO₂ on relaxed Si₀.₂₅Ge₀.₇₅(001)", "series": ["one dangling bond's passivants (at H107, a dangling bond on Ge, backed by two Si and one Ge) in a stack of SiO₂ on relaxed Si₀.₂₅Ge₀.₇₅(001), by the passivant", "N in place of the Ge on the dangling bonds in a stack of SiO₂ on relaxed Si₀.₂₅Ge₀.₇₅(001)", "N in place of the X (X is the site's own atom), at the dangling bond that H107 leaves in a stack of SiO₂ on relaxed Si₀.₇₅Ge₀.₂₅(001), and in stacks of the same bonding, by the channel's share of Ge"], "model": "The clean cell has 212 atoms and is 11.2 × 11.2 Å in the plane. It repeats 18 Å of Si₀.₂₅Ge₀.₇₅ and 12 Å of amorphous SiO₂, with no vacuum. In the plane the Si₀.₂₅Ge₀.₇₅ has r²SCAN's lattice constant (a = 5.611 Å). The alloy is ordered, but its atoms that bond to the film's anions are all Si, and those that bear H are Ge. Its band edges are those of a 16-atom cell of another order, which in r²SCAN lay within 0.06 eV (about 10% of the gap) of the mean of six random 64-atom ones. The film is one small, fully bonded network of about 2.2 g/cm³, which stands in for the glass. The channel's atoms with one, two and three bonds to O number 5, 2 and 1 at interface 1, and 4, 3 and 2 at interface 2. The cell has the bonds of a model of SiO₂ on relaxed Si₀.₅Ge₀.₅(001). That is one of 48 networks that were annealed by switching bonds under a model of springs, with four H atoms on chosen sorts of site. The learned potential PET-MAD relaxed the lowest, and r²SCAN chose among eight for a low energy, a clean gap, a small field in the channel and a usual density. The cell was aged until 47 anneals and pushes with PET-MAD proposed nothing that r²SCAN put 0.01 eV lower. r²SCAN then relaxed its atoms and its period. A real interface has many local structures, and this is only one. The alloy's order has two planes of pure Ge and two of half Ge in turn, which a trend with depth will follow.", "method": "Plane-wave PAW DFT in our DFT code, with waves that fade out about a cutoff of 510 eV and end at 561, the one k-point (¼, ¼, ¼) and 0.01 eV of Gaussian smearing. The meta-GGA r²SCAN and the screened hybrid HSE06 each relaxed all the atoms, at a fixed lattice. The learned potential PET-MAD, which knows no charge, relaxed 12 starts of the bare defect and 17 with the passivant, and proposed their forms. Rough neutral single points, and then the relaxed states' orbitals, suggested which charges could be stable with the Fermi level between about -1.6 and 2.5 eV on HSE06's scale below. No charge past ±4 was tried, nor past ±2 in a cell that differs from the clean one only by an O atom or an added H. r²SCAN relaxed the likeliest forms, and any that were built by rule, with the charge +1, 0 or −1 when bare and +2, +1, 0, −1 or −2 with the passivant. HSE06 relaxed the lowest of them, and further starts. Each charge's lowest state was then solved again with a free spin and a search for lower electronic states. A charge counts only if it stays at the defect, and its periodic images are removed by this study's own solution of Komsa and Pasquarello's model for layered dielectrics. The single points are only of the charges that HSE06 holds. So small a cell can't show a shallow level. A layer's band edges are calculated apart, in the same functional on a k-mesh, and lined up by the potential at its inner atoms. They are the bulk material's, and lack a thin layer's confinement, though a monolayer's are those of the lone sheet. A crystal's have r²SCAN's shift from spin–orbit coupling, which nothing else has, and a glass's lie in the tails of its bands. No energy has vibrations or temperature.", "known_errors": "Against 10 measured activation energies of H₂'s reaction with dangling bonds and of the H's loss, with zero-point terms, HSE06 was 0.35 eV off on average (16% of their size). That missed our marks, but beat predicting no change between like cases. The others' mean misses were: HISS 0.36 eV (17%), r²SCAN 0.39 eV (18%). At the Si and Ge of a channel, its barriers counted from H₂ in the gas were on average 0.33 eV too low (21%), and its energies to free an H atom 0.48 eV too high (18%). Some of the measured barriers count from H₂ dissolved in the oxide, which could move that first error by 0.1 eV (6%) either way. Those are all in Si, SiGe, SiC or SiO₂, and no other material's, passivant's or step's energy was checked. r²SCAN's anharmonic X–H stretches were on average 2.6% from 12 measured ones, some of them on free surfaces. That failed our check, as it did no better between like cases than predicting no change. Against 10 measured levels of dangling bonds at Si and SiC under SiO₂, HSE06 was 0.58 eV off on average (28% of the gap). That failed our check, as it did no better between like cases than predicting no change. On Si its +1/0 levels were on average 0.31 eV too low (28%), and its 0/−1 levels 0.13 eV too high (12%). On SiC those of a C adatom over a second-layer C, which may not be the measured centre, were 2.01 eV too high (62%). Against 46 measured levels of main-group defects in bulk crystals, placed in the middle of such stacks' channels, HSE06 gave a value for 43, and was 0.13 eV off on average (7% of the gap). That missed our marks, but beat predicting no change between like cases. Against 24 measured levels of transition metals placed likewise, HSE06 was 0.18 eV off on average (13% of the gap). That passed our check. Against 9 measured levels in insulators, which are less surely assigned, HSE06 gave a value for 7, and was 0.54 eV off on average (8% of the insulator's calculated gap), mostly too low. That missed our marks, but beat predicting no change between like cases. Against 36 measured valence offsets at insulators, HSE06 was 0.73 eV off on average (36% of their size), mostly too low. That missed our marks, but beat predicting no change between like cases. HSE06's isotropic hyperfine couplings were a median of 22% from 9 measured ones. That missed our marks, but beat predicting no change between like cases. This stack's HSE06 barrier for electrons from Si₀.₂₅Ge₀.₇₅ into amorphous SiO₂, as a mean over its interfaces, is 0.81 eV (26%) under one laboratory's measurement. A 4×4 k-mesh moved r²SCAN's formation energies of seven defects by up to 0.03 eV (about 1%) in a stack on Si that is 12 Å wide, and a Si vacancy's by 0.18 eV (about 5%) in one of 11 Å. The search for forms had one round unless the method says two, and it can miss a lower one, above all in a glass. After one round, a harder search put some charge over 0.1 eV lower in r²SCAN in 18 of 70 random defects, by 0.55 eV on average (19% of those formation energies) and up to 1.3. After two, a third round did so in 8 of 50 others, by 0.47 eV on average (23% of those formation energies) and up to 1.0. A state with fewer than two unpaired electrons had our DFT code's light search for lower electronic states, and its standard one lowered none of 180 such states. In 139 defects, VASP's r²SCAN levels on the same structures differed by 0.02 eV on average (0.8% of the first layer's HSE06 gap). In 73 cases drawn at random, a wider search from another seed found a passivated form over 0.1 eV lower in r²SCAN for 21, by up to 3.44 eV (74% of its binding energy). In 69 cases, VASP's r²SCAN binding energy on the same structures differed by 0.03 eV on average (0.5%).", "notes": ["Where a charge has rebonded, that goes into its binding and reaction energies too.", "At a level outside the gap of Si₀.₂₅Ge₀.₇₅, one of the two charges would in time give its carrier to those bands. It stays at the defect here, since this thin cell's gap is wider or its own atoms hold it.", "With the passivant: In HSE06's charge +2 and +1 every held start rebonded, so that the defect left the site at which it was made, or spread into the glass. A level to a charge that stayed includes that rearrangement, which needn't be undone when the carrier returns."], "conventions": "Edges, levels and orbitals count from each functional's own valence edge of Si₀.₂₅Ge₀.₇₅, where that layer comes nearest to the bare defect. A built-in field makes that edge vary with depth, which moves any energy that changes the charge. A binding energy is what it takes to remove the passivant, and a reaction energy is negative where passivation gives energy off. A solid element has its r²SCAN structure, a dense k-mesh, and no spin unless it's Cr, Mn, Fe, Co or Ni. An energy at an edge or at mid-gap has the Fermi level there in Si₀.₂₅Ge₀.₇₅, and each defect in its lowest held charge. Atoms keep their numbers in the clean stack, added ones follow those, and z runs across the layers. Each near atom is at its periodic image nearest the defect, so a bond may cross the cell's edge. An IAO charge is an atom's charge in our DFT code's intrinsic atomic orbitals.", "band_edges_eV": {"HSE06": {"Si₀.₂₅Ge₀.₇₅": {"valence": 0.0, "conduction": 0.83}, "amorphous SiO₂": {"valence": -4.36, "conduction": 3.12}}, "HISS": {"Si₀.₂₅Ge₀.₇₅": {"valence": 0.0, "conduction": 1.11}, "amorphous SiO₂": {"valence": -4.92, "conduction": 3.62}}, "TASK": {"Si₀.₂₅Ge₀.₇₅": {"valence": 0.0, "conduction": 0.82}, "amorphous SiO₂": {"valence": -4.1, "conduction": 4.4}}, "r²SCAN": {"Si₀.₂₅Ge₀.₇₅": {"valence": 0.0, "conduction": 0.48}, "amorphous SiO₂": {"valence": -3.72, "conduction": 2.64}}, "G₀W₀ from HSE06, in the bulk crystal, on HSE06's scale, with no like correction to the defect's levels": {"known_error": "G₀W₀'s edges aren't shown to be better than the hybrids'. It has no vertex terms or vibrations, its gap of Si is 1.41 eV, or 26% over the 1.12 measured at room temperature, and a start from r²SCAN made seven crystals' gaps 6 to 15% narrower.", "Si₀.₂₅Ge₀.₇₅": {"valence": -0.53, "conduction": 0.48}}}, "reaction_energy_at_mid-gap_eV": {"exchanging atoms with N₂ molecules and Ge": {"HSE06": -0.47, "HISS": -0.4, "r²SCAN": -0.57}}, "effect on the gap of Si₀.₂₅Ge₀.₇₅": {"bare, it has a deep level in the gap; with the passivant, it is neutral across the gap": ["HSE06", "HISS", "r²SCAN"], "bare, it has a deep level in the gap; with the passivant, it has a deep level in the gap": ["TASK"]}, "lowest_held_charges_as_the_Fermi_level_rises_through_that_gap": {"bare": {"HSE06": ["0", "−1"], "HISS": ["+1", "0", "−1"], "TASK": ["0", "−1"], "r²SCAN": ["0", "−1"]}, "passivated": {"HSE06": ["0"], "HISS": ["0"], "TASK": ["0", "−1"], "r²SCAN": ["0"]}}, "charge_transition_levels_eV": {"bare": {"+1/0": {"HSE06": -0.04, "HISS": 0.05, "TASK": -0.32, "r²SCAN": -0.28}, "0/−1": {"HSE06": 0.51, "HISS": 0.78, "TASK": 0.41, "r²SCAN": 0.29}}, "passivated": {"+2/+1, which are never the lowest together in HSE06": {"HSE06": -0.38, "HISS": -0.35, "TASK": -0.64}, "+2/0": {"HSE06": -0.96, "HISS": -0.87, "TASK": -1.23}, "+1/0, which are never the lowest together in HSE06": {"HSE06": -1.54, "HISS": -1.39, "TASK": -1.82, "r²SCAN": -1.63}, "0/−1, which are never the lowest together in HSE06": {"HSE06": 1.01, "HISS": 1.21, "TASK": 0.81, "r²SCAN": 0.71}, "0/−2": {"HSE06": 0.99, "HISS": 1.23, "TASK": 0.86, "r²SCAN": 0.71}, "−1/−2, which are never the lowest together in HSE06": {"HSE06": 0.97, "HISS": 1.25, "TASK": 0.91, "r²SCAN": 0.71}}}, "agreement_of_the_functionals": {"all_give_the_reaction_with_the_elements_one_sign": true}, "bare_at_mid-gap_in_HSE06": [{"charge": "0", "net_spin_moment_mu_B": 1, "atoms": [{"atom": "Ge100", "bonds_angstrom": {"Si92": 2.375, "Si97": 2.433, "Ge93": 2.45}, "bond_angles_degrees": [102.0, 108.6, 120.0], "iao_charge": -0.05, "iao_charge_in_the_clean_stack": 0.01}], "largest_move_of_a_host_atom_angstrom": {"within 5 Å": 0.08, "beyond": 0.05}, "hirshfeld_spins": {"Ge100": 0.53}, "hyperfine_couplings_MHz": [{"atom": "Ge100", "isotope": "Ge-73", "isotropic": -133.5, "principal_values": [-187.8, -106.5, -106.4]}, {"atom": "Si97", "isotope": "Si-29", "isotropic": -15.4, "principal_values": [-23.1, -11.9, -11.0]}, {"atom": "Ge83", "isotope": "Ge-73", "isotropic": -17.0, "principal_values": [-19.3, -16.0, -15.5]}, {"atom": "Ge82", "isotope": "Ge-73", "isotropic": -14.9, "principal_values": [-16.7, -14.4, -13.7]}], "localised_orbitals": [{"eV": -0.35, "spin": "up", "filling": 1.0, "share_on_the_near_atoms": 0.7, "largest_shares": {"Ge100": 0.37, "Si92": 0.06, "Ge93": 0.06}}, {"eV": 0.93, "spin": "down", "filling": 0.0, "share_on_the_near_atoms": 0.67, "largest_shares": {"Ge100": 0.34, "Si92": 0.06}}], "included_correction_for_periodic_images_eV": 0.0}], "passivated_in_HSE06": [{"charge": "+2", "net_spin_moment_mu_B": 0, "atoms": [{"atom": "N213", "bonds_angstrom": {"Si92": 1.677, "Si97": 1.772, "Ge83": 2.093}, "bond_angles_degrees": [90.7, 98.0, 145.0], "iao_charge": -0.95}], "new_bonds_angstrom": {"Ge83–N213": 2.09, "Si92–N213": 1.68, "Si97–N213": 1.77}, "largest_move_of_a_host_atom_angstrom": {"within 5 Å": 0.53, "beyond": 0.37}, "localised_orbitals": [{"eV": -0.12, "spin": "both", "filling": 0.0, "share_on_the_near_atoms": 0.56, "largest_shares": {"Ge93": 0.33, "Si92": 0.07}}, {"eV": 0.08, "spin": "both", "filling": 0.0, "share_on_the_near_atoms": 0.68, "largest_shares": {"Si92": 0.26, "Ge93": 0.1, "N213": 0.08, "Ge75": 0.05}}], "included_correction_for_periodic_images_eV": 0.07}, {"charge": "+1", "net_spin_moment_mu_B": 1, "atoms": [{"atom": "N213", "bonds_angstrom": {"Si92": 1.673, "Si97": 1.769, "Ge83": 2.081}, "bond_angles_degrees": [91.9, 98.8, 147.1], "iao_charge": -0.95}, {"atom": "Ge93", "bonds_angstrom": {"Si101": 2.4, "Ge87": 2.405, "Ge82": 2.469}, "bond_angles_degrees": [108.2, 109.5, 112.1], "iao_charge": -0.07, "iao_charge_in_the_clean_stack": -0.08}], "new_bonds_angstrom": {"Ge83–N213": 2.08, "Si92–N213": 1.67, "Si97–N213": 1.77}, "largest_move_of_a_host_atom_angstrom": {"within 5 Å": 0.52, "beyond": 0.36}, "hirshfeld_spins": {"Ge93": 0.52}, "hyperfine_couplings_MHz": [{"atom": "Ge93", "isotope": "Ge-73", "isotropic": -134.9, "principal_values": [-187.4, -108.9, -108.3]}, {"atom": "Si94", "isotope": "Si-29", "isotropic": -26.9, "principal_values": [-38.6, -21.6, -20.5]}, {"atom": "Ge78", "isotope": "Ge-73", "isotropic": -15.7, "principal_values": [-20.1, -13.8, -13.3]}, {"atom": "Si101", "isotope": "Si-29", "isotropic": 3.8, "principal_values": [-7.7, 8.6, 10.6]}], "localised_orbitals": [{"eV": 0.28, "spin": "down", "filling": 0.0, "share_on_the_near_atoms": 0.68, "largest_shares": {"Si92": 0.3, "N213": 0.08, "Ge75": 0.06, "Si99": 0.05}}, {"eV": 0.31, "spin": "up", "filling": 0.0, "share_on_the_near_atoms": 0.7, "largest_shares": {"Si92": 0.34, "N213": 0.09, "Si99": 0.06, "Ge75": 0.06}}, {"eV": 0.55, "spin": "down", "filling": 0.0, "share_on_the_near_atoms": 0.54, "largest_shares": {"Ge93": 0.35, "Ge87": 0.06}}], "included_correction_for_periodic_images_eV": 0.02}, {"charge": "0", "net_spin_moment_mu_B": 0, "atoms": [{"atom": "N213", "bonds_angstrom": {"Si97": 1.786, "Si92": 1.796, "Ge93": 2.03}, "bond_angles_degrees": [112.5, 116.1, 126.6], "iao_charge": -0.94}], "new_bonds_angstrom": {"Si92–N213": 1.8, "Ge93–N213": 2.03, "Si97–N213": 1.79}, "largest_move_of_a_host_atom_angstrom": {"within 5 Å": 0.51, "beyond": 0.37}, "included_correction_for_periodic_images_eV": 0.0, "near_atoms_angstrom": {"N213": [0.0, 0.0, 0.0], "Si97": [-1.21, 1.23, 0.46], "Si92": [-0.76, -1.54, -0.52], "Ge93": [1.83, 0.7, -0.55], "O195": [-1.35, 1.18, 2.1], "Ge82": [0.73, 2.25, -2.08], "Ge83": [-2.22, -0.63, -2.16], "Si90": [-0.63, 3.43, -0.52], "Ge89": [-3.4, 0.75, -0.54], "Ge74": [-0.73, 0.8, -3.44], "O183": [0.92, 2.36, 2.64], "Ge84": [0.57, -3.22, -1.77], "Si99": [-2.62, -2.62, 0.78], "Si117": [-0.6, 2.17, 3.14], "Ge87": [3.4, -0.7, -1.87], "O201": [2.85, -2.05, 1.88], "Si101": [3.52, 2.1, 0.78]}}, {"charge": "−1", "net_spin_moment_mu_B": 1, "atoms": [{"atom": "N213", "bonds_angstrom": {"Si97": 1.7, "Si92": 1.711}, "bond_angles_degrees": [121.0], "iao_charge": -1.03}, {"atom": "Ge93", "bonds_angstrom": {"Ge87": 2.455, "Si101": 2.483, "Ge82": 2.487}, "bond_angles_degrees": [102.9, 103.7, 104.1], "iao_charge": 0.02, "iao_charge_in_the_clean_stack": -0.08}], "new_bonds_angstrom": {"Si92–N213": 1.71, "Si97–N213": 1.7}, "largest_move_of_a_host_atom_angstrom": {"within 5 Å": 0.43, "beyond": 0.17}, "hirshfeld_spins": {"Ge93": 0.35, "N213": 0.12, "Si101": 0.09, "Ge87": 0.08}, "hyperfine_couplings_MHz": [{"atom": "Ge93", "isotope": "Ge-73", "isotropic": -336.6, "principal_values": [-364.3, -323.8, -321.8]}, {"atom": "Si101", "isotope": "Si-29", "isotropic": -57.4, "principal_values": [-78.7, -48.1, -45.4]}, {"atom": "N213", "isotope": "N-14", "isotropic": 56.4, "principal_values": [50.7, 51.2, 67.3]}, {"atom": "Si94", "isotope": "Si-29", "isotropic": -39.9, "principal_values": [-51.8, -34.6, -33.4]}], "localised_orbitals": [{"eV": 0.43, "spin": "up", "filling": 1.0, "share_on_the_near_atoms": 0.5, "largest_shares": {"Ge93": 0.28, "N213": 0.11, "Si101": 0.08, "Ge87": 0.08}}], "included_correction_for_periodic_images_eV": 0.03}, {"charge": "−2", "net_spin_moment_mu_B": 0, "atoms": [{"atom": "N213", "bonds_angstrom": {"Si97": 1.657, "Si92": 1.671}, "bond_angles_degrees": [129.4], "iao_charge": -1.09}], "new_bonds_angstrom": {"Si92–N213": 1.67, "Si97–N213": 1.66}, "largest_move_of_a_host_atom_angstrom": {"within 5 Å": 0.47, "beyond": 0.18}, "localised_orbitals": [{"eV": 0.64, "spin": "both", "filling": 1.0, "share_on_the_near_atoms": 0.48, "largest_shares": {"Ge93": 0.26, "N213": 0.11, "Ge87": 0.09, "Si101": 0.08}}], "included_correction_for_periodic_images_eV": 0.1}], "charges_tried_and_not_held_with_the_passivant": {"r²SCAN": {"+2": "a hole lay in the stack's own filled states, wholly or in part"}}, "run_times": ["r²SCAN relaxation in our DFT code, 22 runs (211 to 212 atoms): 55 to 1,150 s each on 16 vCPUs (AMD EPYC, Intel Xeon, Intel Xeon 6975P-C).", "search of the defect's forms with the learned potential PET-MAD, 2 runs (211 atoms): 108 to 169 s each on 16 vCPUs (Intel Xeon).", "r²SCAN single point with a search for lower states in our DFT code, 8 runs (211 to 212 atoms): 116 to 308 s each on 16 vCPUs (AMD EPYC, Intel Xeon 6975P-C).", "r²SCAN rough single points on the proposed forms in our DFT code, 4 runs (211 atoms): 26 to 156 s each on 16 vCPUs (AMD EPYC, Intel Xeon 6975P-C).", "HSE06 relaxation in our DFT code, 4 runs (211 to 212 atoms): 328 to 482 s each on 16 vCPUs (AMD EPYC).", "HSE06 single point with a search for lower states in our DFT code, 4 runs (211 to 212 atoms): 37 to 40 s each on one H200.", "HSE06 relaxation in our DFT code, 3 runs (211 atoms): 20 s each on one H200.", "HISS single point with a search for lower states in our DFT code, 3 runs (211 atoms): 56 to 77 s each on one H200.", "HISS single point with a search for lower states in our DFT code (212 atoms): 64 s on one H100.", "TASK single point with a search for lower states in our DFT code, 9 runs (211 to 212 atoms): 139 to 482 s each on 16 vCPUs (AMD EPYC, Intel Xeon).", "HSE06 relaxation in our DFT code, 2 runs (211 atoms): 403 to 478 s each on 32 vCPUs (AMD EPYC, Intel Xeon).", "HSE06 single point with a search for lower states in our DFT code, 5 runs (211 atoms): 626 to 1,539 s each on 32 vCPUs (AMD EPYC, Intel Xeon).", "HISS single point with a search for lower states in our DFT code, 5 runs (211 atoms): 686 to 1,255 s each on 32 vCPUs (AMD EPYC, Intel Xeon)."]}